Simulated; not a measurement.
{"formula": "Sr2CaAsCl3", "space_group": "P4/mmm", "property": "band gap", "method": {"name": "HSE06, without phonons or spin–orbit coupling, but for the values that name the coupling", "program": "dft", "known_error": "In our tests on 150 semiconductors to which it gave 1 to 4 eV, HSE06 missed the measured gap by 0.3 eV on average, and was up to about 1 eV too narrow in ionic ones."}, "notes": ["In our tests on 16 gaps under 4 eV, HSE06 with the coupling was 0.2 eV narrower than measured on average, and it can be 1 eV narrower in an ionic crystal."], "structure": {"cell": {"a": 6.006, "c": 5.851}, "sites": [["Sr", "2e", 0, 0.5, 0.5], ["Ca", "1a", 0, 0, 0], ["As", "1b", 0, 0, 0.5], ["Cl", "1d", 0.5, 0.5, 0.5], ["Cl", "2f", 0, 0.5, 0]], "relaxed_in": "r²SCAN+rVV10", "starting_structure": "a calculated one from the Open Quantum Materials Database"}, "values": {"band_gap_eV": 2.39, "gap_type": "direct", "valence_top_at": "Γ", "conduction_bottom_at": "Γ", "least_direct_gap_eV": 2.39, "band_gap_with_spin_orbit_eV": 2.33}, "ground_state": {"method": "r²SCAN+rVV10", "program": "dft", "energy_above_hull_meV_per_atom": 36, "band_gap_eV": 1.87, "magnetic_order": "none"}, "notes_on_the_results": {"notes": ["The gap with spin–orbit coupling is HSE06's, less the 0.06 eV that the coupling takes from the gap in r²SCAN on this structure."]}, "run_times": {"this_property": ["HSE06 single point with band energies (7 atoms, 54 k-points, bands at 2 k-points): 16 s on 16 vCPUs (Intel Xeon).", "r²SCAN single point, 2 runs (7 atoms): 6 s (48 k-points) and 9 s (180 k-points) on 4 vCPUs (Intel Xeon).", "r²SCAN single point with band energies, 2 runs (7 atoms, 48 k-points): 8 s (bands at 3 k-points) and 14 s (bands at 54 k-points) on 4 vCPUs (Intel Xeon).", "r²SCAN+SOC single point with band energies (7 atoms, 48 k-points, with a search for the band edges over many further k-points): 5 s on 16 vCPUs (Intel Xeon).", "Together these used 8.1 vCPU-minutes.", "Of these, the runs added for a study of the band edges with spin–orbit coupling (methods run: r²SCAN, r²SCAN+SOC) used 3.8 vCPU-minutes.", "A calculation may also rest on runs that weren't added for it."]}}